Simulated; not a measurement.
{"formula": "Ba2Nd2Co4O11", "space_group": "P2/m", "property": "relaxed structure and formation energy", "method": {"name": "r²SCAN+U (U = 2.3 eV on Co)", "program": "our DFT code", "known_error": "On oxides and halides with a U in our tests, it missed measured formation enthalpies by 0.03 eV per atom and volumes by 1% on average. Its competing phases and elements may have used any of our builds. Put on one zero, their energies agreed within 0.13 meV per atom in nine of ten, but about one magnetic run in fifty ended in another state."}, "notes": ["A learned potential took the relaxation's first steps, and DFT finished it. No distortion of lower symmetry was looked for, except any that an order of spins or orbitals brings, so the crystal may be unstable against one.", "The hull is built from a list of measured and predicted phases of these elements, in the same method. Most of those were relaxed by a learned potential and then loosely by DFT, which in a few left the potential's cell as it was.", "The energies of the metals with a U, and of O₂, F₂ and Cl₂, each have a shift that is fitted to measured formation enthalpies.", "The states at the Fermi level are averaged over about 0.1 eV.", "A label such as Co1 counts that element's sites, in the structure's order.", "The formation energy is relative to bcc Ba, double hcp Nd, Co's fitted energy and O₂'s fitted energy.", "A real form can lie above another if it is made at high pressure or temperature. DFT can also misrank two forms, as r²SCAN puts rutile above anatase, and hcp Co above bcc.", "Nd is calculated as trivalent, with its 4f electrons held in the core, so their moment and levels are left out. Its PAW file is pslibrary's, regenerated with an added f projector that was set by agreement with VASP.", "Holding 4f in the core leaves false steps in formation energy from one lanthanide to the next. In our tests against measurement, and relative to La₂O₃, the sesquioxides in plain r²SCAN are bound too weakly by 0.4 eV for each Pr, 0.25 for Nd and 0.1 for Sm, and too strongly by up to 0.1 for Tb to Er and 0.2 for Tm. Gd's and Lu's, with 4f in the valence, are 0.15 and 0.2 too weak on that scale. The steps are smaller in alloys. The energy above the hull mostly cancels these steps. A frozen 4f shell overstates the lanthanides' contraction.", "r²SCAN+U can choose the wrong magnetic order, or give one to a crystal that really has none.", "With a U, an order of the d orbitals can distort a crystal far more than it really does."], "caution": "Some of these results are doubtful; see the notes after them.", "values": {"formation_energy_eV_per_atom": -2.277, "energy_above_hull_meV_per_atom": 17, "band_gap_eV": 0.0, "states_at_fermi_level_per_eV_per_atom": 0.11, "unenhanced_sommerfeld_coefficient_mJ_per_K2_per_mol_of_atoms": 0.25, "density_g_per_cm3": 6.81, "volume_Å3_per_atom": 12.51, "magnetic_order_without_4f_moments": "antiferromagnetic", "kind_of_order_is_decided_in_this_method": true, "net_moment_without_4f_moments_μB_per_formula_unit": 0.0, "dimensions_of_bonding": 3, "is_polar": false, "nearest_neighbours_Å": {"Co–O": 1.81, "Nd–O": 2.53, "Ba–O": 2.78}, "neighbours": {"Ba": "12 O at 2.78 to 3.05 Å [BaO₁₂ cuboctahedron]", "Nd": "10 O at 2.53 to 2.67 Å", "Co1": "6 O at 1.91 to 2.18 Å [CoO₆ octahedron, uneven bonds, angles 81 to 100°]", "Co2": "5 O at 1.81 to 2.00 Å [CoO₅ square pyramid]", "O1 and O3": "2 Co at 1.93 to 1.94 Å (180° apart) and 4 Ba at 2.78 to 2.79 Å", "O2": "2 Co at 1.91 Å (180° apart) and 4 Nd at 2.67 Å", "O4 and O5": "2 Co at 1.97 to 2.00 Å (158 to 172° apart), 2 Nd at 2.53 to 2.63 Å and 2 Ba at 2.84 to 3.05 Å", "O6 and O7": "2 Co (1 at 1.81 to 1.83 and 1 at 2.17 to 2.18 Å) (159 to 162° apart), 2 Nd at 2.53 to 2.54 Å and 2 Ba at 3.00 to 3.03 Å"}, "shortest_distances_of_other_pairs_Å": {"Nd–Co": 3.29, "Ba–Co": 3.38, "Nd–Nd": 3.62, "Co–Co": 3.78, "Ba–Nd": 3.82, "Ba–Ba": 3.92}, "lowest_mixture_of_other_formulas": [{"formula": "NdCoO3", "space_group": "R-3c", "share_of_atoms": 0.526, "formation_energy_eV_per_atom": -2.507, "structure_is_by_analogy": true}, {"formula": "Ba2Co2O5", "space_group": "P2_1", "share_of_atoms": 0.474, "formation_energy_eV_per_atom": -2.057, "structure_is_from": "our own calculations"}], "energy_above_that_mixture_meV_per_atom": 17}, "measured": ["Measured at an unlisted temperature, in space group Pmmm: a = 3.893 Å, b = 7.570 Å and c = 7.842 Å (Burley et al., Journal of Solid State Chemistry 170, 339, 2003; COD 1531221). The relaxed volume is 2.8% larger. The relaxed crystal is less symmetric than the measured one: its cell's shape differs by strains of up to 0.6%, and its atoms are displaced by up to 0.14 Å.", "Measured on Ba2Nd2Co4O11 (Pmmm): volume 12.16 Å³/atom (diffraction)."], "structure": {"cell": {"a": 7.672, "b": 3.935, "c": 7.871, "beta": 90.18}, "sites": [["Ba", "2m", 0.0002, 0, 0.7511], ["Nd", "2m", 0.4982, 0, 0.7699], ["Co", "2n", 0.2513, 0.5, 0.001], ["Co", "2n", 0.2535, 0.5, 0.4991], ["O", "1b", 0, 0.5, 0], ["O", "1e", 0.5, 0.5, 0], ["O", "1f", 0, 0.5, 0.5], ["O", "2m", 0.2691, 0, 0.9998], ["O", "2m", 0.3021, 0, 0.5011], ["O", "2n", 0.2937, 0.5, 0.7278], ["O", "2n", 0.2989, 0.5, 0.2731]], "relaxed_in": "r²SCAN+U (U = 2.3 eV on Co)", "before_relaxation": {"source": "a measured one from the Crystallography Open Database", "space_group": "Pmmm", "cell": {"a": 3.893, "b": 7.57, "c": 7.842}, "sites": [["Ba", "2q", 0, 0, 0.2501], ["Nd", "2r", 0, 0.5, 0.229], ["Co", "2o", 0.5, 0.2466, 0], ["Co", "2p", 0.5, 0.2548, 0.5], ["O", "1b", 0.5, 0, 0], ["O", "1d", 0.5, 0, 0.5], ["O", "1f", 0.5, 0.5, 0], ["O", "2m", 0, 0.2671, 0], ["O", "2n", 0, 0.3067, 0.5], ["O", "4v", 0.5, 0.2876, 0.2588]]}}, "notes_on_the_results": {"notes": ["The crystal's structure is within 0.1 Å of space group Pmmm.", "The crystal's relaxation began in space group Pmmm with 19 atoms in the primitive cell, and didn't keep that symmetry.", "Through its 12 O, Ba shares faces with 4 Ba, 2 Nd and 8 Co, and corners with 4 Ba and 8 Nd. Through its 10 O, Nd shares faces with 2 Ba, 3 Nd and 4 Co, edges with 1 Nd and 4 Co, and corners with 8 Ba and 2 Nd. Through its 6 O, Co1 shares faces with 4 Ba and 4 Nd, and corners with 6 Co (Co–O–Co 159 to 180°). Through its 5 O, Co2 shares faces with 4 Ba, edges with 4 Nd, and corners with 5 Co (Co–O–Co 158 to 180°).", "Another structure of this formula, one from the Materials Project in space group I4/mmm, lies 9 meV per atom below the crystal. That structure has a formation energy of −2.286 eV per atom and 12.6 Å³ per atom, and is listed with 19 atoms in its primitive cell. On its own mesh of k-points, that structure's gap is 1.4 eV in r²SCAN+U (a full calculation may find another magnetic order, and a gap that differs by about 1 eV).", "Occupations of the d shells' natural orbitals, out of 1 for each spin, with U = 2.3 eV on Co: Co1, majority 1.00 × 3, 0.95, 0.81 and minority 0.99, 0.98, 0.22, 0.12, 0.11; Co2, majority 1.00 × 3, 0.98, 0.89 and minority 0.99, 0.44, 0.27, 0.23, 0.18.", "The electrons with a U may settle in several states, and this is the lowest that a search found in this cell. The orbitals with a U have less symmetry than the starting structure, and the atoms were free to follow.", "The crystal comes out as a metal with its U, which suits insulators: a U favours moments, and an order of charges or orbitals that would open a gap can be missed."]}, "run_times": {"relaxation_and_ground_state": ["The learned potential PET-OMat, first guess at the structure, which DFT may not use (19 atoms): 7 s on 4 vCPUs (Intel Xeon).", "Our DFT code, r²SCAN+U single point, 6 runs: from 27 s to 65 s (both of those: 19 atoms, 54 k-points, spin-polarised) on 4 vCPUs (AMD EPYC), summing to 4.6 min.", "Our DFT code, r²SCAN+U single point, 36 runs (spin-polarised, light settings): from 20 s (19 atoms, 160 k-points) to 6.0 min (38 atoms, 90 k-points) on 16 vCPUs (AMD EPYC), summing to 54 min.", "Our DFT code, r²SCAN+U search for the lowest filling of the orbitals, 2 runs (spin-polarised, light settings): 3.6 min (38 atoms, 6 k-points) and 12 min (19 atoms, 12 k-points) on 4 vCPUs (AMD EPYC).", "Our DFT code, r²SCAN+U relaxation, 8 runs: from 39 s (19 atoms, 160 k-points, 8 steps) to 6.0 min (38 atoms, 200 k-points, spin-polarised, 6 steps) on 16 vCPUs (AMD EPYC), summing to 17 min.", "Our DFT code, r²SCAN+U single point (38 atoms, 72 k-points, spin-polarised, light settings): 97 s on 16 vCPUs (AMD EPYC).", "Our DFT code, r²SCAN+U single point with band energies (38 atoms, 200 k-points, bands at 148 k-points, spin-polarised): 6.2 min on 16 vCPUs (AMD EPYC).", "Together these used 22 vCPU-hours."]}}